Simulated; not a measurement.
{"formula": "Y4FeGa12", "space_group": "Im-3m", "property": "magnetocrystalline anisotropy and orbital moments", "method": {"name": "r²SCAN with spin–orbit coupling, by second variation with a local stand-in for r²SCAN's exchange–correlation kernel in the spins' response", "program": "dft", "known_error": "We haven't tested its orbital moments against measurements."}, "notes": ["Orbital moments are means over a site's atoms, within atomic spheres, in second variation, and positive where parallel to the atom's spin.", "The finest k-mesh has 125 points, with 172 empty bands and a smearing of 0.1 eV.", "The remaining notes are on the crystal's structure and ground state.", "r²SCAN puts the magnetic metals Cr, Fe and Co too low in energy beside many of their compounds, so one that has been made can seem unstable, most of all where that element is among its competing phases.", "r²SCAN can give a metal moments that are too large, or that the real one lacks, and can choose the wrong order."], "structure": {"cell": {"a": 8.553}, "sites": [["Y", "8c", 0.25, 0.25, 0.25], ["Fe", "2a", 0, 0, 0], ["Ga", "12d", 0.25, 0, 0.5], ["Ga", "12e", 0.2898, 0, 0]], "relaxed_in": "r²SCAN", "starting_structure": "a measured one from the Crystallography Open Database"}, "values": {"anisotropy_constant_MJ_per_m3": null, "spin_magnetisation_T": 0.08, "orbital_moments_μB": {"spins along a": {"Fe": 0.063}}}, "ground_state": {"method": "r²SCAN", "program": "dft", "energy_above_hull_meV_per_atom": 21, "magnetic_order": "ferromagnetic"}, "notes_on_the_results": {"notes": ["Spin–orbit coupling is added to the collinear state by second variation. In r²SCAN the spin moments within atomic spheres are Fe 2.42 μB.", "The crystal and its order are cubic, so to second order in the coupling no direction is favoured. The fourth-order constant that is left isn't calculated. In a metal it is usually some hundredths of a MJ/m³, but can be much more where an atom has a large orbital moment."]}, "run_times": {"this_property": ["r²SCAN single point with force-theorem magnetic anisotropy (17 atoms, 5×5×5 k-mesh, spin-polarised): 27 s on 16 vCPUs (AMD EPYC)."]}}